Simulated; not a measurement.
{"material": "amorphous SiO₂/largely crystalline HfO₂ with an oxide layer of 50% Al and 50% Mg, at 3.6×10¹⁴ cations/cm²", "family": "thinner and thicker dipole layers between amorphous silica and largely crystalline hafnia", "design": {"dopant": "Mg", "codopant": "Al", "share": 50, "cations": 4}, "added_cations_1e14_per_cm2": {"Al": 1.81, "Mg": 1.81}, "method": "Learned potentials made this structure. NEP89 quenched the two films, and PET-MAD relaxed them, and then, with every mass set to 25 u, melted the middle of the stack at 5000 K, held it at 3200 K for 4.5 ps, cooled it to 1400 K in 9 ps and then to 100 K, and relaxed it. r²SCAN at 500 eV (PAW, Γ point, dipole correction) then relaxed it for up to 12 steps, towards 0.12 eV/Å. Atoms tagged 0 stayed where the potentials put them, and those tagged 2 moved as one body. The undoped stacks' and crystalline oxides' values were calculated beforehand in the DFT code, with the same PAW files. A threshold shift is the vacuum step of a blank, which is the same stack with a layer of HfO₂, less this stack's. The blank's layer has as many cations as this one. What HSE06 adds to the blank is taken from a blank with eight. No cell was tested for whether bonds still join the silica to the hafnia.", "check_against_measurements": "At this dose the method failed its check. With La, Al and Y, mean shifts from the blank were 0.165 V off, where predicting no shift gives 0.166, though the three came out in the measured order. From the stack with no layer, which wasn't the check's zero, they were 0.05 V off. The measured values were interpolated or scaled from other doses, and the other elements and quantities are unchecked at this one. Measured with Al alone, in other stacks: +40 mV for each 10¹⁴/cm² (Suarez-Segovia et al., IEEE Electron Device Letters), and +0.12 V for 0.56 nm of its oxide (Zheng et al., IEEE Transactions on Electron Devices, 2022). Measured with Mg alone, in other stacks: −0.2 V (Ritzenthaler et al., ICICDT 2015) and −0.5 V (Sato et al., VLSI Symposium 2008), both at unknown doses.", "limits": "There is no silicon channel, gate metal or fixed charge, and the layer was put at the interface by hand. The potentials have no explicit long-range electrostatics. PET-MAD's energies favour large dipoles more than r²SCAN's do, so it probably exaggerates differences between layers. The slab's free faces can set its gap. The melt's height is fixed by an assumed volume for each oxide, which the added thickness mostly repeats.", "note": "This is one small glass. Its step scatters from glass to glass by 0.6 to 1.2 V, depending on the layer, so only the mean of many is a prediction. A state's shares are as the DFT code divides it among the atoms, and another division would give other shares.", "zero_of_the_shifts": "The blank only adds HfO₂ to HfO₂, which should shift nothing, yet its vacuum step lies 0.21 ± 0.05 V from that of the stack with no layer, for an unknown cause. So the zero of these shifts is unsure by about that much, and those from the blank were mostly more negative than the measured ones. This layer's mean shift is negative from the blank and positive from the stack with no layer, so the calculation doesn't show which way it moves a threshold.", "threshold_shift_of_all_cells_V": {"mean": -0.054, "standard_error": 0.075, "cells": 126, "mean_from_the_stack_with_no_layer": 0.156}, "r2SCAN": {"vacuum_step_hafnia_less_silica_eV": -3.436, "slab_gap_eV": 2.675, "highest_filled_state_shares": {"Si": 0.03, "O": 0.96, "Hf": 0.0, "Al": 0.0, "Mg": 0.01}, "lowest_empty_state_shares": {"Si": 0.01, "O": 0.41, "Hf": 0.58, "Al": 0.0, "Mg": 0.0}, "threshold_shift_V": 1.85, "largest_force_left_eV_per_angstrom": 0.074, "dopants": {"Al": {"effective_coordination_number": 3.89, "oxygen_bond_angstrom": 1.762, "share_of_its_oxygens_on_Si": 0.75, "share_of_its_oxygens_on_Hf": 0.38}, "Mg": {"effective_coordination_number": 3.29, "oxygen_bond_angstrom": 1.948, "share_of_its_oxygens_on_Si": 1.0, "share_of_its_oxygens_on_Hf": 0.5}}, "Si_O_Si_bridges": 39, "oxygens_on_one_Si": 18, "O_O_bonds": 0}, "structure_from_the_learned_potentials": {"cell_angstrom": [10.5, 10.5, 27.0], "elements": "Si Si Si Si O Si O O O O O O O O Si O Si O O O O Si Si O Si O Si Si O Si O Si O O Si O O Si Si O Si O O O Si O Si O O O O O O O O Si O O O Si O O O O O O Si O O O Si O O O O Hf Hf Hf O O Hf O Hf O Hf O O Hf O O Hf Hf O O Hf Hf O O Hf Hf O O O O Hf O O Hf O Hf O O Hf O O O O O O O Hf O O O O Hf Hf O O O O O Hf Hf O O O O O O O O Hf Hf Al O O O O Mg O Al Mg", "tags": "101101010100101010011001100100000010100100011100110111110010110101011110122222222111122111122121111111221112212121212212111211212211122212122222111111111", "positions_angstrom": [[5.752, 9.492, 12.476], [0.029, 0.477, 6.069], [5.586, 4.805, 13.662], [1.636, 0.624, 9.644], [0.359, 4.674, 5.43], [9.682, 2.366, 10.908], [9.82, 3.483, 7.452], [8.756, 1.13, 11.493], [0.684, 6.24, 7.639], [7.2, 9.432, 11.788], [0.181, 1.954, 5.417], [3.672, 9.9, 7.721], [9.948, 7.47, 10.166], [10.15, 7.222, 5.44], [4.424, 4.016, 9.338], [7.643, 7.976, 5.518], [10.27, 6.269, 9.064], [6.54, 6.491, 7.317], [8.519, 3.264, 5.149], [4.621, 8.661, 11.717], [0.726, 7.116, 12.846], [5.299, 6.483, 8.328], [2.772, 0.63, 7.119], [5.444, 6.136, 12.731], [8.588, 10.053, 11.242], [7.267, 3.893, 7.371], [9.726, 9.904, 8.59], [2.353, 6.099, 10.127], [4.418, 3.445, 7.82], [9.18, 8.419, 5.945], [9.658, 9.838, 5.269], [4.358, 3.107, 6.25], [4.987, 6.878, 5.238], [2.139, 1.494, 8.348], [2.214, 1.995, 14.814], [1.559, 10.446, 6.277], [5.867, 8.702, 13.944], [0.732, 6.16, 6.009], [6.57, 6.749, 5.728], [4.981, 8.012, 8.977], [3.713, 6.039, 5.9], [9.44, 8.628, 7.564], [3.912, 6.239, 7.504], [4.593, 2.885, 10.413], [3.554, 8.899, 9.104], [2.917, 6.25, 11.614], [8.556, 4.02, 8.326], [9.779, 0.637, 7.513], [5.683, 3.286, 13.097], [9.794, 9.232, 11.946], [2.232, 6.563, 5.508], [0.664, 1.67, 10.477], [5.53, 5.277, 9.384], [3.133, 7.808, 13.985], [8.816, 3.129, 9.715], [1.514, 7.422, 14.237], [7.074, 5.351, 5.078], [8.817, 5.601, 8.649], [9.852, 3.232, 12.245], [9.993, 3.36, 5.84], [0.818, 5.53, 10.062], [2.961, 10.2, 10.116], [3.708, 4.437, 5.552], [0.67, 9.867, 9.263], [3.584, 1.677, 6.161], [3.461, 1.898, 13.861], [7.146, 3.866, 5.746], [3.039, 4.814, 9.471], [2.526, 7.631, 9.433], [8.522, 9.954, 9.625], [9.93, 7.581, 11.853], [5.812, 2.971, 5.516], [2.311, 0.796, 16.023], [0.648, 6.7, 21.869], [7.651, 6.7, 21.862], [4.151, 0.081, 20.392], [5.9, 2.746, 21.492], [7.65, 0.083, 20.393], [5.9, 4.216, 20.099], [9.403, 6.745, 19.906], [9.4, 2.745, 21.499], [7.795, 5.562, 18.31], [4.393, 9.154, 15.411], [6.03, 5.389, 16.681], [0.829, 9.785, 16.452], [5.902, 6.744, 19.906], [9.401, 4.217, 20.108], [4.353, 4.316, 16.5], [0.47, 8.199, 17.735], [1.6, 6.27, 15.579], [6.174, 1.714, 14.33], [7.651, 5.331, 20.389], [7.646, 3.893, 21.919], [0.744, 5.589, 18.125], [0.651, 5.333, 20.395], [7.802, 4.454, 16.208], [4.119, 0.371, 18.275], [4.284, 4.863, 14.625], [0.544, 4.488, 16.315], [2.367, 1.816, 17.862], [4.133, 2.862, 17.93], [5.464, 0.356, 15.845], [2.397, 1.497, 19.909], [2.399, 9.469, 20.108], [9.325, 1.477, 17.785], [0.824, 0.382, 18.306], [2.781, 8.682, 16.686], [0.648, 0.083, 20.395], [5.902, 1.493, 19.909], [6.207, 6.952, 17.877], [2.397, 6.748, 19.911], [2.366, 3.343, 15.903], [4.15, 5.332, 20.39], [5.266, 7.995, 16.551], [4.152, 6.698, 21.865], [5.421, 0.552, 12.788], [9.399, 9.468, 20.103], [4.151, 3.891, 21.918], [7.771, 8.111, 17.675], [5.901, 9.466, 20.102], [5.763, 1.389, 17.686], [7.531, 0.476, 18.28], [0.536, 2.872, 17.628], [0.65, 1.451, 21.87], [9.354, 5.819, 16.292], [9.343, 7.012, 17.88], [2.4, 2.745, 21.495], [0.752, 1.89, 14.227], [7.649, 9.142, 21.92], [0.647, 9.143, 21.92], [9.661, 0.283, 16.285], [8.06, 1.799, 14.219], [2.221, 7.037, 17.669], [2.399, 7.996, 21.496], [4.151, 9.14, 21.919], [0.65, 3.893, 21.922], [8.029, 2.905, 17.403], [7.65, 1.45, 21.869], [3.841, 5.78, 17.966], [4.15, 1.449, 21.864], [2.4, 4.218, 20.106], [9.4, 1.496, 19.912], [5.901, 7.994, 21.492], [9.399, 7.994, 21.492], [4.027, 7.195, 12.467], [0.742, 8.692, 14.843], [9.607, 3.699, 15.207], [8.665, 6.872, 12.452], [7.044, 5.122, 14.373], [4.32, 2.149, 12.078], [5.86, 2.904, 16.024], [9.646, 2.534, 13.832], [7.123, 6.984, 13.419]]}, "structure_after_r2SCAN": {"cell_angstrom": [10.5, 10.5, 27.0], "elements": "Si Si Si Si O Si O O O O O O O O Si O Si O O O O Si Si O Si O Si Si O Si O Si O O Si O O Si Si O Si O O O Si O Si O O O O O O O O Si O O O Si O O O O O O Si O O O Si O O O O Hf Hf Hf O O Hf O Hf O Hf O O Hf O O Hf Hf O O Hf Hf O O Hf Hf O O O O Hf O O Hf O Hf O O Hf O O O O O O O Hf O O O O Hf Hf O O O O O Hf Hf O O O O O O O O Hf Hf Al O O O O Mg O Al Mg", "tags": "101101010100101010011001100100000010100100011100110111110010110101011110122222222111122111122121111111221112212121212212111211212211122212122222111111111", "positions_angstrom": [[5.732, 9.832, 12.463], [0.029, 0.477, 6.069], [5.498, 5.237, 13.415], [1.625, 0.634, 9.636], [0.359, 4.674, 5.43], [9.702, 2.436, 10.856], [9.82, 3.483, 7.452], [8.785, 1.234, 11.541], [0.684, 6.24, 7.639], [7.231, 9.557, 11.912], [0.181, 1.954, 5.417], [3.672, 9.9, 7.721], [9.973, 7.543, 10.087], [10.15, 7.222, 5.44], [4.447, 4.04, 9.308], [7.643, 7.976, 5.518], [10.274, 6.282, 9.038], [6.54, 6.491, 7.317], [8.519, 3.264, 5.149], [4.62, 9.035, 11.66], [0.75, 7.342, 12.787], [5.299, 6.483, 8.328], [2.772, 0.63, 7.119], [5.419, 6.572, 12.497], [8.605, 10.17, 11.239], [7.267, 3.893, 7.371], [9.726, 9.904, 8.59], [2.355, 6.174, 10.115], [4.418, 3.445, 7.82], [9.18, 8.419, 5.945], [9.658, 9.838, 5.269], [4.358, 3.107, 6.25], [4.987, 6.878, 5.238], [2.139, 1.494, 8.348], [2.13, 2.45, 14.669], [1.559, 10.446, 6.277], [5.756, 9.079, 13.949], [0.732, 6.16, 6.009], [6.57, 6.749, 5.728], [4.96, 8.002, 9.019], [3.713, 6.039, 5.9], [9.44, 8.628, 7.564], [3.912, 6.239, 7.504], [4.66, 2.852, 10.304], [3.544, 8.92, 9.078], [2.905, 6.484, 11.589], [8.556, 4.02, 8.326], [9.779, 0.637, 7.513], [5.529, 3.696, 12.911], [9.809, 9.327, 11.89], [2.232, 6.563, 5.508], [0.677, 1.7, 10.481], [5.556, 5.282, 9.377], [3.078, 8.264, 13.859], [8.777, 3.099, 9.676], [1.48, 7.855, 14.124], [7.074, 5.351, 5.078], [8.817, 5.601, 8.649], [9.868, 3.456, 12.074], [9.993, 3.36, 5.84], [0.826, 5.583, 10.071], [2.934, 10.205, 10.098], [3.708, 4.437, 5.552], [0.65, 9.885, 9.289], [3.584, 1.677, 6.161], [3.375, 2.249, 13.73], [7.146, 3.866, 5.746], [3.076, 4.847, 9.579], [2.489, 7.668, 9.354], [8.509, 10.026, 9.633], [9.958, 7.687, 11.752], [5.812, 2.971, 5.516], [2.256, 1.28, 15.892], [0.549, 7.313, 21.682], [7.552, 7.312, 21.675], [4.052, 0.694, 20.205], [5.801, 3.358, 21.305], [7.551, 0.696, 20.206], [5.801, 4.829, 19.912], [9.304, 7.357, 19.72], [9.3, 3.358, 21.312], [7.702, 6.128, 18.151], [4.287, 9.701, 15.285], [5.978, 5.99, 16.409], [0.712, 10.305, 16.23], [5.802, 7.356, 19.719], [9.302, 4.829, 19.921], [4.297, 4.892, 16.296], [0.362, 8.747, 17.537], [1.591, 6.76, 15.497], [6.105, 2.215, 14.18], [7.552, 5.944, 20.202], [7.547, 4.506, 21.732], [0.643, 6.154, 17.974], [0.552, 5.946, 20.208], [7.744, 4.964, 15.914], [4.017, 0.958, 18.105], [4.213, 5.363, 14.404], [0.476, 5.014, 16.155], [2.286, 2.363, 17.676], [4.03, 3.443, 17.728], [5.374, 0.907, 15.699], [2.298, 2.109, 19.722], [2.3, 10.082, 19.921], [9.236, 2.021, 17.586], [0.72, 0.937, 18.112], [2.629, 9.222, 16.486], [0.549, 0.696, 20.208], [5.803, 2.106, 19.722], [6.121, 7.498, 17.678], [2.298, 7.36, 19.724], [2.283, 3.832, 15.688], [4.051, 5.944, 20.204], [5.066, 8.711, 16.636], [4.053, 7.311, 21.678], [5.462, 0.91, 12.713], [9.3, 10.08, 19.916], [4.052, 4.504, 21.73], [7.687, 8.642, 17.41], [5.802, 10.078, 19.915], [5.663, 1.964, 17.496], [7.435, 1.066, 18.104], [0.46, 3.428, 17.461], [0.551, 2.063, 21.683], [9.277, 6.325, 16.103], [9.24, 7.543, 17.673], [2.301, 3.358, 21.308], [0.657, 2.251, 14.145], [7.55, 9.754, 21.733], [0.548, 9.756, 21.733], [9.539, 0.803, 16.105], [7.977, 2.385, 14.139], [2.13, 7.594, 17.498], [2.3, 8.608, 21.309], [4.052, 9.753, 21.732], [0.551, 4.506, 21.735], [7.971, 3.463, 17.171], [7.551, 2.063, 21.682], [3.784, 6.341, 17.797], [4.05, 2.062, 21.677], [2.301, 4.83, 19.919], [9.301, 2.109, 19.726], [5.802, 8.606, 21.305], [9.3, 8.607, 21.306], [3.946, 7.578, 12.351], [0.653, 9.126, 14.666], [9.605, 4.23, 14.985], [8.73, 6.937, 12.374], [6.964, 5.497, 14.116], [4.21, 2.386, 11.984], [5.77, 3.456, 15.852], [9.603, 2.972, 13.704], [7.115, 7.418, 13.073]]}, "run_times": ["melt and quench of 2 cells with the learned potential PET-MAD, 64 runs (153 atoms): 1,910 to 5,342 s each on 4 vCPUs (AMD EPYC, Intel Xeon).", "r²SCAN relaxation, 128 runs (153 atoms): 105 to 599 s each on 16 vCPUs (AMD EPYC, Intel Xeon).", "HSE06 single point, 3 runs (153 atoms): 315 to 392 s each on 16 vCPUs (AMD EPYC)."]}